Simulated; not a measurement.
{"material": "amorphous SiO₂/largely crystalline HfO₂ with an oxide layer of 75% Al and 25% Sn", "family": "dipole layers between amorphous silica and largely crystalline hafnia", "design": {"dopant": "Sn", "codopant": "Al", "share": 75}, "added_cations_1e14_per_cm2": {"Al": 5.44, "Sn": 1.81}, "method": "Learned potentials made this structure. NEP89 quenched the two films, and PET-MAD relaxed them, and then, with every mass set to 25 u, melted the middle of the stack at 5000 K, held it at 3200 K for 4.5 ps, cooled it to 1400 K in 9 ps and then to 100 K, and relaxed it. r²SCAN at 500 eV (PAW, Γ point, dipole correction) then relaxed it for up to 12 steps, towards 0.12 eV/Å. Atoms tagged 0 stayed where the potentials put them, and those tagged 2 moved as one body. The undoped stacks' and crystalline oxides' values were calculated beforehand in the DFT code, with the same PAW files. A threshold shift is the vacuum step of a blank, which is the same stack with a layer of HfO₂, less this stack's.", "check_against_measurements": "This method missed its check: for six elements, differences between mean shifts were 0.32 V off, where 0.25 was allowed and predicting no change gives 0.44. That supports a large change's direction, and not its size. The other quantities are unchecked. Measured with Al alone, in other stacks: +40 mV for each 10¹⁴/cm² (Suarez-Segovia et al., IEEE Electron Device Letters), and +0.12 V for 0.56 nm of its oxide (Zheng et al., IEEE Transactions on Electron Devices, 2022). No measured shift was compared for Sn.", "limits": "There is no silicon channel, gate metal or fixed charge, and the layer was put at the interface by hand. The potentials have no explicit long-range electrostatics. PET-MAD's energies favour large dipoles more than r²SCAN's do, so it probably exaggerates differences between layers. The slab's free faces can set its gap. The melt's height is fixed by an assumed volume for each oxide, which the added thickness mostly repeats.", "note": "This is one small glass. Its step scatters from glass to glass by 0.6 to 1.2 V, depending on the layer, so only the mean of many is a prediction. A state's shares are as the DFT code divides it among the atoms, and another division would give other shares.", "zero_of_the_shifts": "The blank only adds HfO₂ to HfO₂, which should shift nothing, yet its vacuum step lies 0.26 ± 0.05 V from that of the stack with no layer, for an unknown cause. So the zero of these shifts is unsure by about that much, and those from the blank were mostly more negative than the measured ones. This layer's mean shift is negative from the blank and positive from the stack with no layer, so the calculation doesn't show which way it moves a threshold.", "threshold_shift_of_all_cells_V": {"mean": -0.05, "standard_error": 0.076, "cells": 117, "mean_from_the_stack_with_no_layer": 0.253}, "r2SCAN": {"vacuum_step_hafnia_less_silica_eV": -2.776, "slab_gap_eV": 2.868, "highest_filled_state_shares": {"Si": 0.03, "O": 0.96, "Hf": 0.01, "Al": 0.0, "Sn": 0.0}, "lowest_empty_state_shares": {"Si": 0.0, "O": 0.56, "Hf": 0.15, "Al": 0.01, "Sn": 0.27}, "threshold_shift_V": 1.372, "largest_force_left_eV_per_angstrom": 0.067, "dopants": {"Al": {"effective_coordination_number": 4.11, "oxygen_bond_angstrom": 1.794, "share_of_its_oxygens_on_Si": 0.52, "share_of_its_oxygens_on_Hf": 0.61}, "Sn": {"effective_coordination_number": 4.43, "oxygen_bond_angstrom": 2.021, "share_of_its_oxygens_on_Si": 0.2, "share_of_its_oxygens_on_Hf": 0.7}}, "Si_O_Si_bridges": 39, "oxygens_on_one_Si": 18, "O_O_bonds": 0}, "structure_from_the_learned_potentials": {"cell_angstrom": [10.5, 10.5, 29.0], "elements": "Si O Si O O Si Si O Si O O O O Si O Si O O O O Si O Si O O Si Si Si O O O O Si O O Si O O O Si O O O Si O Si O O O O O O O Si Si O O O O O O O Si Si Si O Si O O Si O O O Hf O O O Hf Hf O Hf O O O O O O O O O O Hf O O O Hf O O O Hf O O O O O Hf O O O Hf O Hf O Hf Hf O Hf O O O O O Hf Hf O Hf Hf O O O Hf O Hf Hf O O Hf O O O Hf O Hf Hf O Al Al O O O Al Al O O O O O O Al Sn O Sn O O Al", "tags": "000011000110111111111010000111101010110101001101010011001110000000001100122111212212122122211111112122112221221221221211122211112212211221222111111111111111111111111", "positions_angstrom": [[4.75, 7.036, 8.803], [2.42, 5.132, 6.057], [0.911, 1.338, 6.322], [9.968, 1.146, 5.553], [10.051, 0.559, 9.971], [7.262, 5.576, 9.443], [4.015, 5.354, 6.434], [6.361, 6.863, 9.013], [9.177, 10.267, 5.986], [9.988, 7.459, 9.592], [3.961, 1.022, 12.229], [8.077, 5.046, 8.155], [0.051, 7.481, 14.089], [3.683, 1.411, 10.683], [6.291, 4.413, 9.971], [2.774, 9.783, 15.617], [2.537, 4.894, 10.746], [0.764, 10.292, 12.116], [4.515, 0.654, 9.503], [9.478, 2.304, 17.736], [1.531, 4.816, 9.478], [4.184, 5.686, 8.043], [3.508, 6.054, 11.368], [8.884, 2.545, 8.267], [4.571, 6.675, 5.646], [6.017, 2.934, 6.409], [1.333, 4.062, 6.65], [7.269, 1.78, 11.557], [2.731, 6.855, 12.509], [2.015, 8.378, 15.542], [4.352, 9.655, 15.552], [9.097, 10.41, 7.626], [9.211, 8.295, 13.504], [2.568, 8.235, 5.666], [2.129, 1.133, 10.333], [8.727, 3.839, 7.294], [9.33, 1.699, 14.731], [6.921, 1.231, 10.041], [7.56, 3.459, 6.205], [9.505, 6.928, 11.008], [10.188, 4.301, 6.657], [7.404, 0.701, 12.729], [1.618, 2.688, 5.816], [0.97, 7.788, 9.018], [1.703, 6.376, 8.996], [0.99, 10.499, 10.535], [4.386, 8.223, 7.742], [0.932, 2.99, 15.489], [6.209, 0.022, 7.661], [1.498, 9.094, 9.831], [0.701, 8.116, 7.484], [10.209, 9.089, 5.465], [0.112, 4.29, 10.002], [2.164, 3.966, 15.145], [6.171, 10.5, 6.031], [0.667, 1.459, 7.921], [8.255, 5.926, 10.712], [4.15, 2.96, 10.493], [4.065, 7.122, 10.258], [5.818, 1.536, 5.57], [7.659, 10.104, 5.456], [1.819, 3.884, 8.172], [4.148, 8.184, 6.12], [5.887, 1.155, 8.771], [1.2, 8.951, 6.18], [4.926, 4.071, 6.017], [9.696, 1.158, 8.512], [5.078, 9.391, 5.53], [9.206, 8.24, 11.889], [5.318, 3.867, 11.142], [1.77, 10.483, 6.191], [5.759, 2.565, 7.98], [1.504, 4.349, 19.863], [4.178, 2.529, 23.12], [0.177, 9.533, 21.532], [3.888, 2.904, 19.026], [2.238, 0.076, 16.93], [0.504, 0.966, 13.648], [6.844, 7.779, 22.017], [9.472, 4.269, 19.452], [4.18, 6.028, 23.119], [3.034, 0.78, 23.542], [9.434, 9.817, 14.026], [5.476, 7.778, 23.49], [1.099, 0.682, 19.655], [0.18, 6.031, 21.531], [5.428, 9.532, 21.533], [6.352, 3.397, 17.421], [0.225, 4.279, 23.486], [7.954, 2.529, 21.728], [7.956, 6.03, 21.726], [0.173, 2.648, 19.268], [6.257, 9.047, 17.552], [8.926, 6.541, 18.834], [5.03, 1.66, 15.152], [5.768, 2.492, 19.162], [0.692, 2.617, 12.679], [6.169, 2.886, 12.102], [8.284, 4.28, 23.539], [0.267, 5.996, 19.399], [5.425, 2.53, 21.533], [3.036, 7.78, 23.541], [3.259, 4.155, 16.461], [1.153, 7.788, 19.899], [0.174, 2.528, 21.529], [9.429, 2.528, 23.116], [3.033, 4.28, 23.544], [2.37, 0.449, 14.43], [5.475, 4.278, 23.489], [9.432, 9.528, 23.12], [6.32, 7.84, 19.888], [9.429, 6.028, 23.117], [0.228, 0.78, 23.489], [7.972, 5.673, 14.74], [1.592, 4.28, 22.016], [2.706, 9.53, 21.729], [5.539, 6.056, 19.367], [5.428, 6.029, 21.532], [7.265, 0.029, 15.7], [10.442, 8.5, 17.512], [6.634, 0.834, 19.918], [8.286, 0.781, 23.544], [4.18, 9.53, 23.118], [6.842, 0.78, 22.018], [6.745, 6.197, 17.728], [0.581, 7.154, 16.188], [8.068, 4.668, 18.032], [8.798, 4.307, 16.201], [2.703, 2.53, 21.731], [2.707, 6.028, 21.73], [5.587, 9.708, 19.341], [5.476, 0.781, 23.491], [1.592, 0.779, 22.014], [2.97, 1.045, 18.41], [6.645, 4.324, 19.783], [7.954, 9.53, 21.736], [1.594, 7.779, 22.015], [3.668, 10.008, 19.426], [8.285, 7.777, 23.543], [0.227, 7.781, 23.488], [6.842, 4.279, 22.015], [3.801, 5.621, 18.761], [9.937, 3.894, 11.854], [8.105, 8.044, 17.694], [1.141, 5.743, 17.582], [1.227, 6.469, 13.217], [9.756, 2.795, 16.044], [1.699, 2.717, 18.045], [7.876, 7.521, 13.955], [1.555, 5.428, 14.674], [5.697, 10.435, 16.339], [3.776, 1.532, 13.857], [5.08, 0.915, 17.817], [8.625, 2.612, 11.346], [0.112, 6.056, 11.879], [3.247, 3.248, 14.148], [4.756, 5.166, 11.933], [6.142, 4.943, 14.897], [8.085, 0.482, 14.306], [5.134, 3.546, 15.738], [8.656, 9.424, 19.064], [0.086, 9.405, 19.357], [8.993, 6.913, 16.188], [8.963, 4.694, 13.441], [2.705, 4.275, 18.327]]}, "structure_after_r2SCAN": {"cell_angstrom": [10.5, 10.5, 29.0], "elements": "Si O Si O O Si Si O Si O O O O Si O Si O O O O Si O Si O O Si Si Si O O O O Si O O Si O O O Si O O O Si O Si O O O O O O O Si Si O O O O O O O Si Si Si O Si O O Si O O O Hf O O O Hf Hf O Hf O O O O O O O O O O Hf O O O Hf O O O Hf O O O O O Hf O O O Hf O Hf O Hf Hf O Hf O O O O O Hf Hf O Hf Hf O O O Hf O Hf Hf O O Hf O O O Hf O Hf Hf O Al Al O O O Al Al O O O O O O Al Sn O Sn O O Al", "tags": "000011000110111111111010000111101010110101001101010011001110000000001100122111212212122122211111112122112221221221221211122211112212211221222111111111111111111111111", "positions_angstrom": [[4.75, 7.036, 8.803], [2.42, 5.132, 6.057], [0.911, 1.338, 6.322], [9.968, 1.146, 5.553], [10.031, 0.556, 9.974], [7.247, 5.569, 9.428], [4.015, 5.354, 6.434], [6.361, 6.863, 9.013], [9.177, 10.267, 5.986], [9.981, 7.46, 9.58], [3.9, 1.075, 12.23], [8.077, 5.046, 8.155], [-0.081, 7.494, 14.065], [3.652, 1.431, 10.667], [6.267, 4.418, 9.962], [2.601, 9.831, 15.595], [2.499, 4.904, 10.765], [0.708, 10.289, 12.115], [4.511, 0.669, 9.516], [9.288, 2.304, 17.689], [1.518, 4.815, 9.473], [4.184, 5.686, 8.043], [3.475, 6.066, 11.372], [8.884, 2.545, 8.267], [4.571, 6.675, 5.646], [6.017, 2.934, 6.409], [1.333, 4.062, 6.65], [7.225, 1.793, 11.544], [2.69, 6.86, 12.522], [1.828, 8.431, 15.529], [4.173, 9.667, 15.583], [9.097, 10.41, 7.626], [9.084, 8.305, 13.459], [2.568, 8.235, 5.666], [2.099, 1.133, 10.333], [8.727, 3.839, 7.294], [9.193, 1.718, 14.716], [6.918, 1.235, 10.035], [7.56, 3.459, 6.205], [9.472, 6.937, 10.984], [10.188, 4.301, 6.657], [7.327, 0.707, 12.711], [1.618, 2.688, 5.816], [0.97, 7.788, 9.018], [1.694, 6.375, 9.0], [0.967, 10.497, 10.532], [4.386, 8.223, 7.742], [0.759, 3.089, 15.503], [6.209, 0.022, 7.661], [1.485, 9.089, 9.849], [0.701, 8.116, 7.484], [10.209, 9.089, 5.465], [0.097, 4.294, 10.004], [2.008, 4.026, 15.157], [6.171, 10.5, 6.031], [0.667, 1.459, 7.921], [8.242, 5.909, 10.702], [4.105, 2.983, 10.468], [4.049, 7.118, 10.258], [5.818, 1.536, 5.57], [7.659, 10.104, 5.456], [1.819, 3.884, 8.172], [4.148, 8.184, 6.12], [5.887, 1.155, 8.771], [1.2, 8.951, 6.18], [4.926, 4.071, 6.017], [9.696, 1.158, 8.512], [5.078, 9.391, 5.53], [9.131, 8.249, 11.852], [5.279, 3.882, 11.116], [1.77, 10.483, 6.191], [5.759, 2.565, 7.98], [1.282, 4.364, 19.851], [3.922, 2.555, 23.107], [-0.078, 9.559, 21.518], [3.662, 2.914, 19.039], [2.031, 0.135, 16.89], [0.361, 0.968, 13.612], [6.588, 7.805, 22.004], [9.255, 4.279, 19.42], [3.925, 6.054, 23.106], [2.779, 0.806, 23.528], [9.299, 9.821, 14.011], [5.221, 7.804, 23.476], [0.883, 0.694, 19.647], [-0.076, 6.057, 21.518], [5.173, 9.558, 21.52], [6.14, 3.426, 17.408], [-0.031, 4.305, 23.473], [7.698, 2.555, 21.715], [7.701, 6.056, 21.713], [-0.054, 2.653, 19.23], [6.09, 9.103, 17.54], [8.73, 6.554, 18.793], [4.857, 1.684, 15.158], [5.538, 2.521, 19.146], [0.615, 2.637, 12.701], [6.125, 2.899, 12.08], [8.029, 4.306, 23.526], [0.054, 6.002, 19.376], [5.17, 2.556, 21.52], [2.78, 7.806, 23.528], [3.089, 4.182, 16.484], [0.925, 7.807, 19.884], [-0.081, 2.554, 21.515], [9.174, 2.554, 23.103], [2.778, 4.306, 23.531], [2.233, 0.498, 14.407], [5.22, 4.304, 23.476], [9.177, 9.554, 23.106], [6.081, 7.866, 19.881], [9.173, 6.054, 23.103], [-0.028, 0.806, 23.475], [7.826, 5.69, 14.68], [1.337, 4.306, 22.002], [2.45, 9.556, 21.716], [5.32, 6.079, 19.347], [5.173, 6.055, 21.519], [7.09, 0.083, 15.682], [10.24, 8.562, 17.473], [6.402, 0.86, 19.906], [8.031, 0.807, 23.53], [3.924, 9.556, 23.105], [6.587, 0.806, 22.005], [6.535, 6.232, 17.723], [0.397, 7.192, 16.156], [7.852, 4.697, 18.009], [8.612, 4.343, 16.194], [2.448, 2.556, 21.717], [2.451, 6.054, 21.716], [5.364, 9.727, 19.316], [5.22, 0.807, 23.477], [1.337, 0.805, 22.001], [2.76, 1.06, 18.393], [6.414, 4.348, 19.776], [7.699, 9.556, 21.722], [1.339, 7.805, 22.002], [3.438, 9.988, 19.374], [8.03, 7.803, 23.53], [-0.029, 7.807, 23.474], [6.586, 4.305, 22.002], [3.582, 5.629, 18.777], [9.885, 3.925, 11.839], [7.914, 8.067, 17.658], [0.929, 5.779, 17.57], [1.165, 6.524, 13.214], [9.586, 2.84, 16.011], [1.482, 2.739, 18.035], [7.744, 7.532, 13.89], [1.446, 5.498, 14.684], [5.518, 10.491, 16.317], [3.626, 1.585, 13.834], [4.857, 0.943, 17.806], [8.594, 2.615, 11.375], [0.074, 6.083, 11.876], [3.115, 3.307, 14.175], [4.72, 5.168, 11.935], [6.002, 4.935, 14.878], [7.957, 0.493, 14.301], [4.945, 3.578, 15.709], [8.457, 9.407, 19.073], [-0.112, 9.421, 19.322], [8.81, 6.955, 16.148], [8.886, 4.729, 13.435], [2.496, 4.284, 18.329]]}, "run_times": ["melt and quench of 2 cells with the learned potential PET-MAD, 64 runs (165 atoms): 2,051 to 6,573 s each on 4 vCPUs (AMD EPYC, Intel Xeon).", "r²SCAN relaxation, 127 runs (165 atoms): 98 to 1,062 s each on 16 vCPUs (AMD EPYC, Intel Xeon).", "HSE06 single point, 3 runs (165 atoms): 389 to 684 s each on 16 vCPUs (AMD EPYC)."]}